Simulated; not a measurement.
{"formula": "H9Si3N", "space_group": "P-1", "property": "effective masses", "method": {"name": "r²SCAN+rVV10 without spin–orbit coupling or phonons, as the bare bands' conductivity masses, averaged over each edge's carriers at 300 K", "program": "The DFT code and BoltzTraP2 26.3.1", "known_error": "We have no test on crystals of molecules, whose masses depend strongly on the functional, and whose real carriers often hop as small polarons."}, "notes": ["A carrier's mass is the harmonic mean over directions.", "The distance to the next band is the least at one k-point, among the states within 0.1 eV of the edge.", "Coordinates of k are in the reciprocal axes of the conventional cell.", "The remaining notes are on the crystal's structure and ground state.", "In a crystal of molecules, the gap in r²SCAN+rVV10 was typically 35 to 45% narrower than by G₀W₀ in our tests."], "structure": {"cell": {"a": 6.681, "b": 6.782, "c": 7.748, "alpha": 93.28, "beta": 99.69, "gamma": 119.57}, "sites": [["N", "2i", -0.0008, 0.0148, 0.2515], ["H", "2i", 0.1306, 0.6804, 0.7465], ["H", "2i", 0.2241, 0.4211, 0.148], ["H", "2i", 0.1916, 0.7932, 0.4151], ["H", "2i", 0.1823, 0.7955, 0.1047], ["H", "2i", 0.2367, 0.4231, 0.46], ["H", "2i", 0.3102, 0.4221, 0.8103], ["H", "2i", 0.4153, 0.1765, 0.6573], ["H", "2i", 0.4257, 0.1822, 0.9689], ["H", "2i", 0.4464, 0.148, 0.3151], ["Si", "2i", 0.086, 0.3037, 0.28], ["Si", "2i", 0.2107, 0.9346, 0.2719], ["Si", "2i", 0.2976, 0.1969, 0.7985]], "relaxed_in": "r²SCAN+rVV10", "starting_structure": "a measured one from the Crystallography Open Database"}, "values": {"electron_mass_mₑ": 0.71, "electron_masses_by_direction_mₑ": {"at 7° from [011]": 0.66, "at 11° from [1−11]": 0.69, "at 16° from the normal to the bc plane": 0.81}, "electron_density_of_states_mass_mₑ": 0.69, "effective_density_of_conduction_states_at_300_K_per_cm3": 1.4e+19, "conduction_bottom_at": "Γ", "distance_to_the_next_conduction_band_eV": 1.04, "hole_mass_mₑ": 2.4, "hole_masses_by_direction_mₑ": {"at 14° from [1−10]": 1.5, "at 15° from c": 2.4, "at 18° from the normal to the bc plane": 6.0}, "hole_density_of_states_mass_mₑ": 2.7, "effective_density_of_valence_states_at_300_K_per_cm3": 1.1e+20, "valence_top_at": "zone-boundary point k = (0.5, −0.5, 0)", "distance_to_the_next_valence_band_eV": 0.27}, "ground_state": {"method": "r²SCAN+rVV10", "program": "dft", "energy_above_hull_meV_per_atom": 28, "magnetic_order": "none"}, "notes_on_the_results": {"notes": ["The remaining notes are on the crystal's structure and ground state.", "Its volume ends 9% smaller than in the measured structure from which it began. The calculation leaves out thermal and zero-point expansion."]}, "run_times": {"this_property": ["r²SCAN+rVV10 single point with band energies, 5 runs (26 atoms, 48 k-points): from 8 s (bands at 92 k-points) to 13 s (bands at 320 k-points) on 16 vCPUs (AMD EPYC), summing to 53 s.", "BoltzTraP2, band interpolation and Boltzmann transport (26 atoms, 3 bands, 623 irreducible k-points): 7 s on 4 vCPUs (AMD EPYC).", "Together these used 15 vCPU-minutes."]}}